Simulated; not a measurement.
{"formula": "Y3PO3", "space_group": "C2/m", "property": "relaxed structure and formation energy", "method": {"name": "r²SCAN", "program": "dft", "known_error": "On oxides and halides in our tests, it missed measured formation enthalpies by 0.07 eV per atom and volumes by 1% on average. Its competing phases and elements may have used any of our builds. Put on one zero, their energies agreed within 0.13 meV per atom in nine of ten, but about one magnetic run in fifty ended in another state."}, "notes": ["A learned potential took the relaxation's first steps, and DFT finished it. No distortion of lower symmetry was looked for, except any that an order of spins or orbitals brings, so the crystal may be unstable against one.", "The hull is built from a list of measured and predicted phases of these elements, in the same method. Most of those were relaxed by a learned potential and then loosely by DFT, which in a few left the potential's cell as it was.", "In our tests the cohesive energies of 22 transition metals missed by 0.4 eV per atom on average, and a compound carries its elements' errors in proportion.", "A label such as Y1 counts that element's sites, in the structure's order.", "The formation energy is relative to hcp Y (ferromagnetic in r²SCAN, unlike the real metal; the moments lower that metal by about 40 meV per Y atom), black P (measured enthalpies usually start from red P or else from white P, which lies higher) and O₂ molecules.", "Our list of phases has no other structure of this formula, so none was compared.", "The gap in r²SCAN is typically 20 to 30% too narrow, by our tests."], "structure": {"cell": {"a": 12.798, "b": 3.699, "c": 11.544, "beta": 118.67}, "sites": [["Y", "4i", 0.1129, 0, 0.4425], ["Y", "4i", 0.1256, 0, 0.8896], ["Y", "4i", 0.3299, 0, 0.785], ["P", "4i", 0.3815, 0, 0.316], ["O", "4i", 0.0675, 0, 0.201], ["O", "4i", 0.3104, 0, 0.5883], ["O", "4i", 0.3357, 0, 0.9853]], "relaxed_in": "r²SCAN", "before_relaxation": {"source": "a guess, made by putting other elements into a known structure and scaling its cell", "space_group": "C2/m", "cell": {"a": 12.794, "b": 3.79, "c": 11.397, "beta": 118.55}, "sites": [["Y", "4i", 0.1189, 0, 0.4449], ["Y", "4i", 0.1274, 0, 0.8985], ["Y", "4i", 0.3459, 0, 0.7939], ["P", "4i", 0.378, 0, 0.3178], ["O", "4i", 0.0633, 0, 0.2017], ["O", "4i", 0.3109, 0, 0.589], ["O", "4i", 0.3386, 0, 0.9877]]}}, "values": {"formation_energy_eV_per_atom": -3.201, "energy_above_hull_meV_per_atom": 99, "cohesive_energy_eV_per_atom": 6.67, "band_gap_eV": 1.67, "gap_is_direct": false, "least_direct_gap_eV": 1.86, "density_g_per_cm3": 4.79, "volume_Å3_per_atom": 17.13, "magnetic_order": "none", "dimensions_of_bonding": 3, "is_polar": false, "nearest_neighbours_Å": {"Y–O": 2.16, "Y–P": 2.98}, "neighbours": {"Y1": "4 O (2 at 2.20, 1 at 2.27 and 1 at 2.56 Å) and 4 P (2 at 3.19 and 2 at 3.32 Å) [YO₄P₄ square antiprism]", "Y2": "4 O (1 at 2.17, 2 at 2.25 and 1 at 2.37 Å) and 2 P at 2.98 Å [YO₄P₂ octahedron, uneven bonds, angles 77 to 111°]", "Y3": "4 O (1 at 2.16, 2 at 2.23 and 1 at 2.28 Å) and 2 P at 3.01 Å [YO₄P₂ octahedron, uneven bonds, angles 76 to 112°]", "P": "8 Y at 2.98 to 3.32 Å", "O1": "4 Y (1 at 2.17, 2 at 2.23 and 1 at 2.56 Å)", "O2": "4 Y (1 at 2.16, 2 at 2.20 and 1 at 2.27 Å)", "O3": "4 Y (2 at 2.25, 1 at 2.28 and 1 at 2.37 Å)"}, "shortest_distances_of_other_pairs_Å": {"Y–Y": 3.36}, "lowest_mixture_of_other_formulas": [{"formula": "Y2O3", "space_group": "Ia-3", "share_of_atoms": 0.714, "formation_energy_eV_per_atom": -3.871, "structure_is_from": "the Materials Project"}, {"formula": "YP", "space_group": "Fm-3m", "share_of_atoms": 0.286, "formation_energy_eV_per_atom": -1.872, "structure_is_from": "the Materials Project"}], "energy_above_that_mixture_meV_per_atom": 99}, "notes_on_the_results": {"notes": ["Through its 4 P and 4 O, Y1 shares faces with 5 Y, edges with 8 Y, and corners with 8 Y. Through their 2 P and 4 O, Y2 and Y3 each share faces with 2 Y, edges with 5 Y, and corners with 10 Y (Y–O/P–Y 109 to 176°).", "No moments survive from a start with parallel spins.", "The band gap is indirect, from a point near k = (0.13, 0, 0.27) to a point near k = (1, 0.24, 0). The least direct gap lies at the zone-boundary point k = (0, 0, 0.5). Here k is in the reciprocal axes of the conventional cell."]}, "run_times": {"relaxation_and_ground_state": ["The learned potential PET-MAD, first guess at the structure, which DFT may not use (14 atoms): 15 s on 4 vCPUs (AMD EPYC).", "r²SCAN single point, 2 runs (14 atoms): 15 s (36 k-points, spin-polarised) and 23 s (160 k-points) on 4 vCPUs (AMD EPYC).", "r²SCAN relaxation (14 atoms, 36 k-points, 5 steps): 17 s on 4 vCPUs (AMD EPYC).", "r²SCAN single point with band energies (14 atoms, 36 k-points, bands at 99 k-points): 9 s on 16 vCPUs (AMD EPYC).", "r²SCAN single point with band energies, 2 runs (14 atoms, 36 k-points): 9 s (bands at 25 k-points) and 14 s (bands at 40 k-points) on 4 vCPUs (AMD EPYC).", "Together these used 8.6 vCPU-minutes."]}}